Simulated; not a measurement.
{"formula": "Hf4Fe2Al5", "space_group": "P2/m", "property": "relaxed structure and formation energy", "method": {"name": "r²SCAN", "program": "dft", "known_error": "On magnetic metals in our tests, it missed measured formation enthalpies by 0.08 eV per atom and volumes by 2% on average. Its competing phases and elements may have used any of our builds. Put on one zero, their energies agreed within 0.13 meV per atom in nine of ten, but about one magnetic run in fifty ended in another state."}, "notes": ["A learned potential took the relaxation's first steps, and DFT finished it. No distortion of lower symmetry was looked for, except any that an order of spins or orbitals brings, so the crystal may be unstable against one.", "The values with spin–orbit coupling rest on a further run, with no atom moved and the spins started along c. All the others leave it out.", "The hull is built from a list of measured and predicted phases of these elements, in the same method. Most of those were relaxed by a learned potential and then loosely by DFT, which in a few left the potential's cell as it was.", "In our tests the cohesive energies of 22 transition metals missed by 0.4 eV per atom on average, and a compound carries its elements' errors in proportion.", "The states at the Fermi level are averaged over about 0.1 eV.", "A label such as Hf1 counts that element's sites, in the structure's order.", "The formation energy is relative to hcp Hf, ferromagnetic bcc Fe and fcc Al.", "Our list of phases has no other structure of this formula, so none was compared.", "r²SCAN puts the magnetic metals Cr, Fe and Co too low in energy beside many of their compounds, so one that has been made can seem unstable, most of all where that element is among its competing phases. In our tests, the formation energies of CoSb, Co₂P, Zr₂Co, HfCo₂, FeGe, FeSi and Cr₃Si lay about 0.1 to 0.2 eV per atom above measured ones, but those of Pt's alloys with Cr or Fe (CrPt₃, FePt, FePt₃ and Fe₃Pt) lay about as far below.", "r²SCAN can give a metal moments that are too large, or that the real one lacks, and can choose the wrong order."], "structure": {"cell": {"a": 6.952, "b": 3.206, "c": 8.679, "beta": 94.68}, "sites": [["Hf", "2m", 0.2756, 0, 0.5578], ["Hf", "2m", 0.3259, 0, 0.1417], ["Fe", "2n", 0.4287, 0.5, 0.3616], ["Al", "1b", 0, 0.5, 0], ["Al", "2n", 0.0484, 0.5, 0.3191], ["Al", "2n", 0.3267, 0.5, 0.8502]], "relaxed_in": "r²SCAN", "before_relaxation": {"source": "a calculated one from the Alexandria database", "space_group": "P2/m", "cell": {"a": 6.966, "b": 3.158, "c": 8.799, "beta": 93.9}, "sites": [["Hf", "2m", 0.2788, 0, 0.5542], ["Hf", "2m", 0.3304, 0, 0.1384], ["Fe", "2n", 0.4277, 0.5, 0.356], ["Al", "1b", 0, 0.5, 0], ["Al", "2n", 0.05, 0.5, 0.3168], ["Al", "2n", 0.3192, 0.5, 0.8458]]}}, "values": {"formation_energy_eV_per_atom": -0.291, "energy_above_hull_meV_per_atom": 159, "cohesive_energy_eV_per_atom": 5.09, "band_gap_eV": 0.0, "states_at_fermi_level_per_eV_per_atom": 0.5, "unenhanced_sommerfeld_coefficient_mJ_per_K2_per_mol_of_atoms": 1.18, "density_g_per_cm3": 8.27, "volume_Å3_per_atom": 17.53, "magnetic_order": "ferromagnetic", "kind_of_order_is_decided_in_this_method": true, "net_moment_μB_per_formula_unit": 1.57, "formation_energy_with_spin_orbit_eV_per_atom": -0.294, "band_gap_with_spin_orbit_eV": 0.0, "states_at_fermi_level_with_spin_orbit_per_eV_per_atom": 0.51, "dimensions_of_bonding": 3, "is_polar": false, "nearest_neighbours_Å": {"Fe–Fe": 2.52, "Hf–Fe": 2.55, "Fe–Al": 2.6, "Al–Al": 2.71}, "neighbours": {"Hf1": "4 Fe (2 at 2.63 and 2 at 2.66 Å), 6 Al (2 at 2.97, 2 at 3.00 and 2 at 3.03 Å) and 3 Hf (2 at 3.21 and 1 at 3.36 Å)", "Hf2": "2 Fe at 2.55 Å (78° apart), 8 Al at 2.89 to 3.02 Å and 5 Hf at 3.21 to 3.66 Å", "Fe": "1 Fe at 2.52 Å, 6 Hf (2 at 2.55, 2 at 2.63 and 2 at 2.66 Å) and 2 Al at 2.60 and 2.64 Å", "Al1": "6 Al (2 at 2.71, 2 at 2.76 and 2 at 3.21 Å) and 4 Hf at 2.96 Å", "Al2": "1 Fe at 2.64 Å, 5 Al at 2.76 to 3.27 Å and 6 Hf (2 at 2.97, 2 at 3.02 and 2 at 3.03 Å)", "Al3": "1 Fe at 2.60 Å, 4 Al (1 at 2.71, 1 at 2.89 and 2 at 3.21 Å) and 6 Hf (2 at 2.89 and 4 at 3.00 Å)"}, "lowest_mixture_of_other_formulas": [{"formula": "Hf2FeAl3", "space_group": "P6_3/mmc", "share_of_atoms": 0.6, "formation_energy_eV_per_atom": -0.466, "structure_is_from": "Alexandria"}, {"formula": "Hf6Al7", "space_group": "R-3m", "share_of_atoms": 0.236, "formation_energy_eV_per_atom": -0.489, "structure_is_from": "Alexandria"}, {"formula": "Hf2Fe3Al", "space_group": "P6_3/mmc", "share_of_atoms": 0.164, "formation_energy_eV_per_atom": -0.335, "structure_is_by_analogy": true}], "energy_above_that_mixture_meV_per_atom": 159}, "run_times": {"relaxation_and_ground_state": ["The learned potential PET-OMat, first guess at the structure, which DFT may not use (11 atoms): 8 s on 4 vCPUs (AMD EPYC).", "r²SCAN single point, 2 runs (11 atoms): 14 s (240 k-points, light settings) and 24 s (48 k-points, spin-polarised) on 4 vCPUs (Intel Xeon).", "r²SCAN single point, 32 runs (spin-polarised): from 7 s (11 atoms, 240 k-points, light settings) to 3.8 min (44 atoms, 144 k-points) on 16 vCPUs, summing to 20 min.", "r²SCAN relaxation, 6 runs: from 13 s (11 atoms, 192 k-points, 6 steps) to 2.1 min (22 atoms, 288 k-points, spin-polarised, 5 steps) on 16 vCPUs, summing to 7.9 min.", "r²SCAN relaxation, 2 runs (22 atoms, 120 k-points, spin-polarised, 8 steps): 2.9 to 6.8 min each on 16 vCPUs.", "r²SCAN single point with band energies (11 atoms, 576 k-points, bands at 337 k-points, spin-polarised): 79 s on 16 vCPUs (Intel Xeon).", "r²SCAN single point with density of states (11 atoms, 108 k-points, 864-point k-mesh for the density of states, spin-polarised): 21 s on 16 vCPUs (Intel Xeon).", "r²SCAN+SOC single point with density of states (11 atoms, 108 k-points, 864-point k-mesh for the density of states): 46 s on 16 vCPUs (AMD EPYC).", "Together these used 11 vCPU-hours."]}}